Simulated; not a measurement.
{"formula": "Ta4CrMn3", "space_group": "P4/mmm", "property": "electric field gradients and quadrupole couplings", "method": {"name": "r²SCAN", "program": "dft", "known_error": "In our tests on 74 crystals, none a known magnet or with a U, 83 quadrupole couplings lay typically 10% from the measured ones, but small ones can be far off, and in four salts with nearly degenerate d orbitals Fe's Mössbauer splittings were mostly 1.6 to 3 times too large."}, "notes": ["The gradients are for atoms at rest. Vzz is the tensor's principal value of largest size. A coupling is the size of eQVzz/h, for the isotope's tabulated quadrupole moment Q (Stone, IAEA, INDC(NDS)-0833, 2021). A site's number counts its element's sites in the structure's order.", "Spin–orbit coupling is left out, which can move the gradients at and beside Ta. In our tests it moved some heavy elements' by next to nothing, and Bi's in Bi₂Se₃ by over half.", "The gradients are those of the magnetic state, whose order, uneven filling of the orbitals or slight distortion can give a site a gradient or an asymmetry that the structure's symmetry forbids. Where it makes a site's atoms differ, the largest is given. An NQR line leaves out the hyperfine field of that order, which would split it.", "The remaining notes are on the crystal's structure and ground state.", "r²SCAN puts the magnetic metals Cr, Fe and Co too low in energy beside many of their compounds, so one that has been made can seem unstable, most of all where that element is among its competing phases.", "r²SCAN can give a metal moments that are too large, or that the real one lacks, and can choose the wrong order."], "caution": "Some of these results are doubtful; see the notes after them.", "values": {"sites": {"Ta1": {"Vzz_1e21_V_per_m2": null}, "Ta2": {"Vzz_1e21_V_per_m2": null}, "Cr": {"Vzz_1e21_V_per_m2": 1.42, "asymmetry": 0.0, "isotope": "53Cr", "quadrupole_coupling_size_MHz": 5.15, "highest_NQR_line_MHz": 2.57}, "Mn1": {"Vzz_1e21_V_per_m2": -0.31, "asymmetry": 0.0, "Vzz_axis": "along c", "isotope": "55Mn", "quadrupole_coupling_size_MHz": 2.5, "highest_NQR_line_MHz": 0.749}, "Mn2": {"Vzz_1e21_V_per_m2": -0.59, "asymmetry": 0.0, "Vzz_axis": "along c", "isotope": "55Mn", "quadrupole_coupling_size_MHz": 4.69, "highest_NQR_line_MHz": 1.41}}}, "structure": {"cell": {"a": 3.054, "c": 12.26}, "sites": [["Ta", "2g", 0, 0, 0.1277], ["Ta", "2g", 0, 0, 0.376], ["Cr", "1c", 0.5, 0.5, 0], ["Mn", "1d", 0.5, 0.5, 0.5], ["Mn", "2h", 0.5, 0.5, 0.2525]], "relaxed_in": "r²SCAN", "starting_structure": "a calculated one from the Alexandria database"}, "ground_state": {"method": "r²SCAN", "program": "dft", "energy_above_hull_meV_per_atom": 20, "magnetic_order": "ferromagnetic"}, "notes_on_the_results": {"notes": ["In 10²¹ V/m², Vzz comes out as +0.16 (asymmetry 0.00) at Ta1 and +0.1 (asymmetry 0.00) at Ta2. That isn't given as a value, since it changes much with the k-points.", "By Löwdin's projections, Mn1's d orbitals hold 5.99 electrons, and dxy + dx²−y² − (dxz + dyz)/2 − dz² is 0.00, with z along the axis of Vzz; Mn2's d orbitals hold 5.98 electrons, and dxy + dx²−y² − (dxz + dyz)/2 − dz² is −0.01, with z along the axis of Vzz. These counts move charge from anions to cations, so they compare only between sites with like neighbours, and to about 0.03 electron. A positive imbalance makes Vzz more positive, but uneven p orbitals, which aren't counted, often outweigh it.", "At Cr, a coarser mesh of k-points may change the gradient by up to a quarter, or by 0.04 × 10²¹ V/m² where it is small."]}, "run_times": {"this_property": ["r²SCAN single point with electric field gradients, 2 runs (8 atoms, spin-polarised): 54 s (1,734 k-points) and 75 s (3,528 k-points) on 16 vCPUs (AMD EPYC).", "r²SCAN single point (8 atoms, 1,024 k-points, spin-polarised): 2.4 min on 4 vCPUs (AMD EPYC).", "Together these used 44 vCPU-minutes."]}}